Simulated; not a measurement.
{"formula": "Mg2Co12As7", "space_group": "P-6", "property": "relaxed structure and formation energy", "method": {"name": "r²SCAN", "program": "dft", "known_error": "On magnetic metals in our tests, it missed measured formation enthalpies by 0.08 eV per atom and volumes by 2% on average. Its competing phases and elements may have used any of our builds. Put on one zero, their energies agreed within 0.13 meV per atom in nine of ten, but about one magnetic run in fifty ended in another state."}, "notes": ["A learned potential took the relaxation's first steps, and DFT finished it. No distortion of lower symmetry was looked for, except any that an order of spins or orbitals brings, so the crystal may be unstable against one.", "The hull is built from a list of measured and predicted phases of these elements, in the same method. Most of those were relaxed by a learned potential and then loosely by DFT, which in a few left the potential's cell as it was.", "In our tests the cohesive energies of 22 transition metals missed by 0.4 eV per atom on average, and a compound carries its elements' errors in proportion.", "The states at the Fermi level are averaged over about 0.1 eV.", "A label such as Mg1 counts that element's sites, in the structure's order.", "r²SCAN puts the magnetic metals Cr, Fe and Co too low in energy beside many of their compounds, so one that has been made can seem unstable, most of all where that element is among its competing phases. In our tests, the formation energies of CoSb, Co₂P, Zr₂Co, HfCo₂, FeGe, FeSi and Cr₃Si lay about 0.1 to 0.2 eV per atom above measured ones, but those of Pt's alloys with Cr or Fe (CrPt₃, FePt, FePt₃ and Fe₃Pt) lay about as far below.", "r²SCAN can give a metal moments that are too large, or that the real one lacks, and can choose the wrong order."], "structure": {"cell": {"a": 9.206, "c": 3.664}, "sites": [["Mg", "1a", 0, 0, 0], ["Mg", "1d", "1/3", "2/3", 0.5], ["Co", "3j", 0.0963, 0.3905, 0], ["Co", "3j", 0.3873, 0.2138, 0], ["Co", "3k", 0.0503, 0.7663, 0.5], ["Co", "3k", 0.5491, 0.1259, 0.5], ["As", "1e", "2/3", "1/3", 0], ["As", "3j", 0.0841, 0.6291, 0], ["As", "3k", 0.2545, 0.0421, 0.5]], "relaxed_in": "r²SCAN", "before_relaxation": {"source": "a calculated one from the Alexandria database", "space_group": "P-6", "cell": {"a": 9.379, "c": 3.581}, "sites": [["Mg", "1a", 0, 0, 0], ["Mg", "1d", "1/3", "2/3", 0.5], ["Co", "3j", 0.1097, 0.3975, 0], ["Co", "3j", 0.3911, 0.2116, 0], ["Co", "3k", 0.046, 0.7728, 0.5], ["Co", "3k", 0.5346, 0.097, 0.5], ["As", "1e", "2/3", "1/3", 0], ["As", "3j", 0.0737, 0.6217, 0], ["As", "3k", 0.258, 0.0395, 0.5]]}}, "values": {"formation_energy_eV_per_atom": -0.157, "energy_above_hull_meV_per_atom": 82, "cohesive_energy_eV_per_atom": 3.98, "band_gap_eV": 0.0, "states_at_fermi_level_per_eV_per_atom": 0.24, "unenhanced_sommerfeld_coefficient_mJ_per_K2_per_mol_of_atoms": 0.56, "density_g_per_cm3": 7.91, "volume_Å3_per_atom": 12.81, "magnetic_order": "ferromagnetic", "kind_of_order_is_decided_in_this_method": true, "net_moment_μB_per_formula_unit": 7.77, "dimensions_of_bonding": 3, "is_polar": false, "nearest_neighbours_Å": {"Co–As": 2.24, "Mg–As": 2.82}, "neighbours": {"Mg1 and Mg2": "6 As at 2.82 to 2.84 Å [MgAs₆ trigonal prism]", "Co1 and Co3": "4 As at 2.25 to 2.36 Å and 5 Co at 2.54 to 2.87 Å [CoAs₄ tetrahedron, angles 102 to 114°]", "Co2": "4 As (1 at 2.24, 1 at 2.30 and 2 at 2.33 Å) and 7 Co at 2.54 to 2.73 Å [CoAs₄ tetrahedron, angles 98 to 115°]", "Co4": "5 As (1 at 2.42, 2 at 2.47 and 2 at 2.65 Å) and 9 Co at 2.71 to 2.87 Å", "As1": "9 Co (3 at 2.24 and 6 at 2.47 Å)", "As2": "7 Co (5 at 2.25 to 2.33 and 2 at 2.65 Å) and 2 Mg at 2.82 Å", "As3": "7 Co at 2.28 to 2.42 Å and 2 Mg at 2.84 Å"}, "shortest_distances_of_other_pairs_Å": {"Mg–Co": 3.01, "Mg–Mg": 3.66}, "lowest_mixture_of_other_formulas": [{"formula": "Co", "share_of_atoms": 0.436}, {"formula": "CoAs2", "space_group": "P2_1/c", "share_of_atoms": 0.405, "formation_energy_eV_per_atom": -0.277, "structure_is_from": "the Materials Project"}, {"formula": "Mg3As2", "space_group": "Ia-3", "share_of_atoms": 0.159, "formation_energy_eV_per_atom": -0.794, "structure_is_from": "the Materials Project"}], "energy_above_that_mixture_meV_per_atom": 82}, "measured": ["Measured on Mg2Co12As7 (Pnma): volume 13.18 Å³/atom (diffraction)."], "notes_on_the_results": {"notes": ["Through its 6 As, each Mg shares faces with 2 Mg, edges with 12 Co, and corners with 18 Co. Through their 4 As, Co1 and Co3 each share edges with 3 Mg and 5 Co, and corners with 2 Mg and 14 Co (Co–As–Co 102 to 144°). Through its 4 As, Co2 shares edges with 1 Mg and 7 Co, and corners with 4 Mg and 12 Co (Co–As–Co 104 to 144°). Through its 5 As, Co4 shares edges with 1 Mg and 11 Co, and corners with 4 Mg and 12 Co (Co–As–Co 108 to 141°).", "The formation energy is relative to hcp Mg, ferromagnetic fcc Co (lower in r²SCAN than its usual form) and black As (not its usual form).", "Another structure of this formula, one from the Materials Project in space group Pnma, lies 7 meV per atom below the crystal. That structure has a formation energy of −0.163 eV per atom and 12.8 Å³ per atom, and is listed with 84 atoms in its primitive cell. On its own mesh of k-points, that structure's gap is zero in r²SCAN (a full calculation may find another magnetic order, and a gap that differs by about 1 eV). The Materials Project or the COD lists a sample in that space group."]}, "run_times": {"relaxation_and_ground_state": ["The learned potential PET-OMat, first guess at the structure, which DFT may not use (21 atoms): 11 s on 4 vCPUs (AMD EPYC).", "r²SCAN single point, 2 runs (21 atoms): 51 s (160 k-points, light settings) and 67 s (63 k-points, spin-polarised) on 4 vCPUs (Intel Xeon).", "r²SCAN single point, 14 runs (spin-polarised): from 26 s (21 atoms, 160 k-points, light settings) to 6.3 min (42 atoms, 80 k-points, light settings) on 16 vCPUs (Intel Xeon), summing to 31 min.", "r²SCAN relaxation, 2 runs (spin-polarised): 90 s (21 atoms, 176 k-points, 8 steps) and 12 min (42 atoms, 252 k-points, 5 steps) on 16 vCPUs (Intel Xeon).", "r²SCAN single point with band energies (21 atoms, 504 k-points, bands at 118 k-points, spin-polarised): 1.9 min on 16 vCPUs (Intel Xeon).", "Together these used 13 vCPU-hours."]}}